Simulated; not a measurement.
{"formula": "RhPd6Ag", "space_group": "C2/m", "property": "plasma frequency and Fermi velocity", "method": {"name": "r²SCAN", "program": "The DFT code and BoltzTraP2 26.3.1", "known_error": "In our tests on 28 metals, its plasma frequencies missed the measured ones by 13% in the median and were mostly too high, most of all in the magnets Fe and FeSn, at 1.7 and 2.6 times the measured."}, "notes": ["The sums over the Fermi surface are at 300 K, without spin–orbit coupling. The plasma frequency is Drude's, unscreened. All electrons are taken to have one mean free path λ, which isn't calculated. Correlations that make electrons heavier are left out.", "These are the figures of the magnetic order that is given, and can change much with that order.", "The remaining notes are on the crystal's structure and ground state.", "r²SCAN can give a metal moments that are too large, or that the real one lacks, and can choose the wrong order."], "caution": "Some of these results are doubtful; see the notes after them.", "values": {"plasma_frequency_eV": 4.56, "rms_fermi_velocity_1e5_m_per_s": 3.52, "resistivity_times_mean_free_path_1e-16_ohm_m2": 11.4, "lowest_plasma_frequency_eV": 4.45, "highest_plasma_frequency_eV": 4.71, "resistivity_times_mean_free_path_along_best_axis_1e-16_ohm_m2": 10.8, "resistivity_times_mean_free_path_along_worst_axis_1e-16_ohm_m2": 11.9, "spin_polarisation_of_current_percent": 35}, "structure": {"cell": {"a": 8.79, "b": 3.918, "c": 7.848, "beta": 116.43}, "sites": [["Rh", "2a", 0, 0, 0], ["Pd", "4i", 0.2489, 0, 0.3717], ["Pd", "4i", 0.2504, 0, 0.8785], ["Pd", "4i", 0.4979, 0, 0.7559], ["Ag", "2c", 0, 0, 0.5]], "relaxed_in": "r²SCAN", "starting_structure": "a calculated one from the Alexandria database"}, "ground_state": {"method": "r²SCAN", "program": "dft", "energy_above_hull_meV_per_atom": 44, "magnetic_order": "ferromagnetic"}, "notes_on_the_results": {"notes": ["The plasma frequency is 4.71 eV at 5° from the normal to the bc plane, 4.51 at 5° from c and 4.45 along b, with a root mean square of 4.56.", "The resistivity times λ is 10.8 × 10⁻¹⁶ Ω m² at 5° from the normal to the bc plane, 11.5 along b and 11.9 at 5° from c, with a harmonic mean of 11.4.", "The mean plasma frequency is 3.74 eV for the majority spin and 2.60 eV for the minority spin, which add in squares. In these sums the two spins have 0.12 and 0.85 states per eV and atom, with root-mean-square velocities of 8.23 and 2.15 × 10⁵ m/s. With one relaxation time, the current's spin polarisation is 35%, in favour of the majority spin.", "These figures aren't quite converged: between the two densest k-meshes that were used, the lowest, the middle and the highest plasma frequency differ by 0.13, 0.16 and 0.16 eV, and their root mean square by 3%.", "A check of the slopes at some points suggests that the interpolation makes the plasma frequency about 4% too low.", "The remaining notes are on the crystal's structure and ground state.", "The ground state leaves out spin–orbit coupling, which is strong on Rh, and can change or remove the moments, and with them the order and any gap."]}, "run_times": {"this_property": ["r²SCAN single point with band energies, 42 runs (8 atoms, 800 k-points, spin-polarised): from 19 s (bands at 163 k-points) to 1.9 min (bands at 454 k-points) on 16 vCPUs, summing to 31 min.", "BoltzTraP2, band interpolation and Boltzmann transport, 3 runs (8 atoms, 17 bands): from 33 s (163 irreducible k-points) to 50 s (1,363 irreducible k-points) on 4 vCPUs (Intel Xeon), summing to 2.1 min.", "BoltzTraP2, band interpolation and Boltzmann transport, 2 runs (8 atoms, 17 bands): 2.5 min (3,727 irreducible k-points) and 7.7 min (10,918 irreducible k-points) on 32 vCPUs (Intel Xeon).", "Together these used 14 vCPU-hours."]}}